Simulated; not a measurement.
{"formula": "Sc2ZrC2", "space_group": "R-3m", "property": "plasma frequency and Fermi velocity", "method": {"name": "r²SCAN", "program": "The DFT code and BoltzTraP2 26.3.1", "known_error": "In our tests on 28 metals, its plasma frequencies missed the measured ones by 13% in the median and were mostly too high, most of all in the magnets Fe and FeSn, at 1.7 and 2.6 times the measured."}, "notes": ["BoltzTraP2 interpolated the bands from 765 irreducible k-points. The sums over the Fermi surface are at 300 K, without spin–orbit coupling. The plasma frequency is Drude's, unscreened. All electrons are taken to have one mean free path λ, which isn't calculated. Correlations that make electrons heavier are left out."], "values": {"plasma_frequency_eV": 3.37, "rms_fermi_velocity_1e5_m_per_s": 4.2, "resistivity_times_mean_free_path_1e-16_ohm_m2": 18.5, "lowest_plasma_frequency_eV": 1.25, "highest_plasma_frequency_eV": 4.03, "resistivity_times_mean_free_path_along_best_axis_1e-16_ohm_m2": 12.9, "resistivity_times_mean_free_path_along_worst_axis_1e-16_ohm_m2": 138}, "structure": {"cell": {"a": 3.331, "c": 25.391}, "sites": [["Sc", "6c", 0, 0, 0.2324], ["Zr", "3a", 0, 0, 0], ["C", "6c", 0, 0, 0.3887]], "relaxed_in": "r²SCAN", "starting_structure": "a calculated one, made by putting other elements into a structure from the Materials Project or the Crystallography Open Database and relaxing it with the learned potential PET-OMat"}, "ground_state": {"method": "r²SCAN", "program": "dft", "energy_above_hull_meV_per_atom": 8, "magnetic_order": "none"}, "notes_on_the_results": {"notes": ["The plasma frequency is 4.03 eV in the ab plane and 1.25 along c, with a root mean square of 3.37. On their own k-mesh, these sums have 0.40 states per eV and atom at the Fermi level.", "The resistivity times λ is 12.9 × 10⁻¹⁶ Ω m² in the ab plane and 138 along c, with a harmonic mean of 18.5."]}, "run_times": {"this_property": ["r²SCAN single point with band energies, 4 runs (5 atoms, 675 k-points): from 10 s (bands at 111 k-points) to 16 s (bands at 320 k-points) on 4 vCPUs (AMD EPYC), summing to 55 s.", "r²SCAN single point with band energies (5 atoms, 675 k-points, bands at 765 k-points): 6 s on 16 vCPUs (AMD EPYC).", "BoltzTraP2, band interpolation and Boltzmann transport, 3 runs (5 atoms, 2 bands): from 4 s (111 irreducible k-points) to 6 s (765 irreducible k-points) on 4 vCPUs (AMD EPYC), summing to 14 s.", "Together these used 6.2 vCPU-minutes."]}}